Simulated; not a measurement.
{"formula": "Ir5Zn2GeB2", "space_group": "P4/mbm", "property": "Bader charges", "method": {"name": "r²SCAN, with Bader's analysis of the density", "program": "our DFT code", "known_error": "In our tests on over 100 crystals, our DFT code's and VASP's mean charges of an element differed by 0.01 e in the median, and by about 0.3 e at most, in perchlorates, where our DFT code's match a calculation with all the electrons."}, "notes": ["A Bader charge is not an oxidation state: in a salt it's usually smaller, and in an alloy it also counts how the atoms share the space.", "Our own script averages the atoms' charges, and gives any maximum of the density on a bond between two like atoms of a non-metal or metalloid to those atoms.", "Electrons between the atoms, as in an electride, count as an atom's unless the density has a maximum there.", "The values leave out spin–orbit coupling."], "values": {"mean_charges_e": {"Ir": -0.54, "Zn": 0.82, "Ge": 0.61, "B": 0.21}, "mean_basin_volumes_Å3": {"Ir": 16.7, "Zn": 10.2, "Ge": 10.9, "B": 6.0}}, "structure": {"cell": {"a": 9.382, "c": 2.883}, "sites": [["Ir", "2c", 0, 0.5, 0.5], ["Ir", "8j", 0.0794, 0.2095, 0.5], ["Zn", "4g", 0.1742, 0.6742, 0], ["Ge", "2a", 0, 0, 0], ["B", "4g", 0.3738, 0.8738, 0]], "relaxed_in": "r²SCAN", "starting_structure": "a calculated one from the Alexandria database"}, "ground_state": {"method": "r²SCAN", "program": "our DFT code", "energy_above_hull_meV_per_atom": 37, "magnetic_order": "none"}, "run_times": {"this_property": ["Our DFT code, r²SCAN single point with Bader charges (20 atoms, 352 k-points): 17 s on 16 vCPUs (AMD EPYC)."]}}